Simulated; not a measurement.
{"formula": "Ti4Ga2CN", "space_group": "P-3m1", "property": "plasma frequency and Fermi velocity", "method": {"name": "r²SCAN", "program": "The DFT code and BoltzTraP2 26.3.1", "known_error": "In our tests on 28 metals, its plasma frequencies missed the measured ones by 13% in the median and were mostly too high, most of all in the magnets Fe and FeSn, at 1.7 and 2.6 times the measured."}, "notes": ["BoltzTraP2 interpolated the bands from 236 irreducible k-points. The sums over the Fermi surface are at 300 K, without spin–orbit coupling. The plasma frequency is Drude's, unscreened. All electrons are taken to have one mean free path λ, which isn't calculated. Correlations that make electrons heavier are left out."], "values": {"plasma_frequency_eV": 3.24, "rms_fermi_velocity_1e5_m_per_s": 3.36, "resistivity_times_mean_free_path_1e-16_ohm_m2": 18.4, "lowest_plasma_frequency_eV": 2.67, "highest_plasma_frequency_eV": 3.49, "resistivity_times_mean_free_path_along_best_axis_1e-16_ohm_m2": 15.9, "resistivity_times_mean_free_path_along_worst_axis_1e-16_ohm_m2": 27.0}, "structure": {"cell": {"a": 3.043, "c": 13.229}, "sites": [["Ti", "2d", "1/3", "2/3", 0.0868], ["Ti", "2d", "1/3", "2/3", 0.4151], ["Ga", "2d", "1/3", "2/3", 0.7482], ["C", "1a", 0, 0, 0], ["N", "1b", 0, 0, 0.5]], "relaxed_in": "r²SCAN", "starting_structure": "a calculated one, made by putting other elements into a structure from the Materials Project or the Crystallography Open Database and relaxing it with the learned potential PET-OMat"}, "ground_state": {"method": "r²SCAN", "program": "dft", "energy_above_hull_meV_per_atom": 1, "magnetic_order": "none"}, "notes_on_the_results": {"notes": ["The plasma frequency is 3.49 eV in the ab plane and 2.67 along c, with a root mean square of 3.24. On their own k-mesh, these sums have 0.47 states per eV and atom at the Fermi level.", "The resistivity times λ is 15.9 × 10⁻¹⁶ Ω m² in the ab plane and 27.0 along c, with a harmonic mean of 18.4."]}, "run_times": {"this_property": ["r²SCAN single point with band energies (8 atoms, 441 k-points, bands at 100 k-points): 12 s on 4 vCPUs (AMD EPYC).", "r²SCAN single point with band energies, 2 runs (8 atoms, 441 k-points): 8 s (bands at 236 k-points) and 11 s (bands at 320 k-points) on 16 vCPUs (AMD EPYC).", "BoltzTraP2, band interpolation and Boltzmann transport, 2 runs (8 atoms, 6 bands): 6 s (100 irreducible k-points) and 6 s (236 irreducible k-points) on 4 vCPUs (AMD EPYC).", "Together these used 6.7 vCPU-minutes."]}}